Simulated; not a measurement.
{"formula": "CrRh2Pt8", "space_group": "C2/m", "property": "magnetic ground state among collinear orders", "method": {"name": "r²SCAN", "program": "dft", "known_error": "On metals of V to Ni other than oxides and halides in our tests, it told rightly whether a magnet has a net moment or is an antiferromagnet in 82 of 96, made strong magnets' net moments 14% too large on average, and gave moments to 13 of 22 that have no magnetic order. Its competing phases and elements may have used any of our builds. Put on one zero, their energies agreed within 0.13 meV per atom in nine of ten, but about one magnetic run in fifty ended in another state."}, "notes": ["The moments are spins alone, and a site's is that within a sphere whose radius is about 0.4 of its atom's shortest bond.", "A label such as Pt1 counts that element's sites, in the structure's order.", "The values with spin–orbit coupling rest on a further run, with no atom moved and the spins started along c. All the others leave it out.", "Moments that are too large can reverse the polarisation's sign, as they do in iron.", "r²SCAN puts the magnetic metals Cr, Fe and Co too low in energy beside many of their compounds, so one that has been made can seem unstable, most of all where that element is among its competing phases.", "In our tests r²SCAN made most magnetic metals' net moments too large, a few by over half. A weak moment can be several times too large, and even a large one may not be real.", "The magnetic orders were compared without spin–orbit coupling, which is strong on Rh, and can change which is lowest."], "caution": "Some of these results are doubtful; see the notes after them.", "values": {"magnetic_order": "ferrimagnetic", "kind_of_order_is_decided_in_this_method": true, "net_moment_μB_per_formula_unit": 0.53, "magnetisation_T": 0.038, "site_moments_μB": {"Cr": -3.01, "Rh": 0.88, "Pt1": 0.32, "Pt2": 0.23, "Pt3": 0.27, "Pt4": 0.21}, "spin_polarisation_at_fermi_level_percent": -20, "with_spin_orbit": {"sizes_of_spin_moments_μB": {"Cr": 3.0, "Rh": 0.77, "Pt": 0.21}, "net_spin_moment_μB_per_formula_unit": 0.02}, "without_it_on_the_same_k_points": {"sizes_of_spin_moments_μB": {"Cr": 3.01, "Rh": 0.91, "Pt": {"from": 0.23, "to": 0.33}}, "net_spin_moment_μB_per_formula_unit": 0.71}, "list_of_orders": [{"order": "parallel spins on Cr with Rh opposed", "energy_meV_per_magnetic_atom": 0}, {"order": "spins opposed in none of the Cr–Cr pairs at 3.90 Å, all at 6.19 Å and all at 7.31 Å", "energy_meV_per_magnetic_atom": 55}, {"order": "spins opposed in none of the Cr–Cr pairs at 3.90 Å, half at 6.19 Å and 1/4 at 7.31 Å", "energy_meV_per_magnetic_atom": 64}, {"order": "spins opposed in all of the Cr–Cr pairs at 3.90 Å, none at 6.19 Å and 3/4 at 7.31 Å", "energy_meV_per_magnetic_atom": 73}]}, "structure": {"cell": {"a": 14.081, "b": 3.897, "c": 6.188, "beta": 105.36}, "sites": [["Cr", "2a", 0, 0, 0], ["Rh", "4i", 0.2741, 0, 0.3686], ["Pt", "4i", 0.0916, 0, 0.4476], ["Pt", "4i", 0.1815, 0, 0.9128], ["Pt", "4i", 0.3644, 0, 0.8167], ["Pt", "4i", 0.4535, 0, 0.2686]], "relaxed_in": "r²SCAN", "starting_structure": "a calculated one from the Alexandria database"}, "ground_state": {"method": "r²SCAN", "program": "dft", "energy_above_hull_meV_per_atom": 8}, "notes_on_the_results": {"notes": ["By their coarse meshes of k-points, the list's energies can be several meV off.", "The polarisation is averaged over about 0.1 eV, and is negative since it favours the minority spin.", "This is the lowest state found from eight collinear starts. The list's distances and energies, per Cr, are from rougher runs with fewer k-points, on the structure relaxed from parallel spins. With the two compared states relaxed and with the full k-points, the best other state whose large spins aren't parallel lies 42 meV per Cr higher. The list leaves out further states, from +93 up."]}}